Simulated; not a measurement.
{"material": "amorphous Ga₀.₇La₀.₃O₁.₅ on GaN", "family": "amorphous insulators on GaN and silicon carbide", "design": {"channel": "GaN", "host": "Ga", "guest": "La", "share": 0.3, "nitrogen": 0}, "what": "one cell of amorphous Ga₀.₇La₀.₃O₁.₅", "formula": "Ga31La13O66", "method": "Quenched from the melt with the learned potential PET-MAD, which also gave the vibrations, and relaxed with its cell in r²SCAN (our DFT code). The gap with vibrations is from one snapshot, so its difference from the gap at rest is noisy. A gap is at Γ. It passes over one filled level for every 20 anions, and up to as many empty ones that are spread over fewer than ten atoms. The optical permittivity is from r²SCAN in VASP.", "check_against_measurements": {"summary": "Barriers for holes were compared with 18 photoemission values from three groups, mostly of simple oxides on GaN. A change of insulator within one group's values was 0.63 eV off, against 1.03 eV for predicting no change, but among the metal oxides alone it was hardly better than predicting no change. Barriers for electrons failed the same check (1.6 eV off, no better than no change), and oxynitrides, the interface's own dipole and the other properties are unchecked.", "properties": {"barrier for holes": {"bar": "missed, with an error in a change of 0.63 eV, where 0.5 was allowed and predicting no change gives 1.03", "least_change_taken_as_resolved": "0.65 eV"}}, "failed": {"barrier for electrons": "an error in a change of 1.63 eV, against a bar of 0.50 and 1.60 for predicting no change"}}, "known_limit": "Against 12 measured cases on GaN and SiC, ten of this method's conduction edges were within about 0.8 eV, as often high as low. MgO's was about 3 eV too low, and that of an oxide of Al and Ti 1.5 eV too high. So a change in the barrier for electrons between insulators was no better than predicting none.", "caveats": ["By our own rule, a cell is partly crystallised if its cations' strongest Bragg peak is over half a perfect crystal's. Glassy ones have 0.15 to 0.4 of it, and some lie between.", "The hybrid's gaps of these glasses can miss those of real films by about 2 eV either way. Silica's is 9.9 eV against a measured 8.9 (Afanas'ev and Stesmans, 2000), and MgO's barriers on GaN are 2.3 eV for holes and 0.1 for electrons, against a measured 1.2 and 2.8 (Supardan and colleagues, 2019)."], "quench_ps": 13.8, "partly_crystallised": false, "density_g_cm3": 5.408, "optical_permittivity_zz": 3.597, "gap_ev": {"r2scan": 3.362, "hse06": 4.438, "dielectric_dependent_pbe0": 5.441, "dielectric_dependent_pbe0_with_vibrations": 5.312}, "cations": {"Ga": {"anions_around": 4.355, "median_bond_angstrom": 1.876}, "La": {"anions_around": 7.077, "median_bond_angstrom": 2.531}}, "largest_force_left_ev_angstrom": 0.038, "structure_from_learned_potential": {"lattice_angstrom": [[11.55, 0.0, 0.0], [0.0, 11.55, 0.0], [0.0, 0.0, 11.55]], "sites_fractional": [["O", 0.9759, 0.8042, 0.1795], ["O", 0.4094, 0.8847, 0.4825], ["O", 0.3635, 0.0313, 0.6849], ["La", 0.2864, 0.0954, 0.1209], ["O", 0.8437, 0.6181, 0.5269], ["Ga", 0.5753, 0.0735, 0.0407], ["O", 0.9399, 0.8234, 0.6567], ["O", 0.7198, 0.7543, 0.6969], ["O", 0.8915, 0.3818, 0.7036], ["La", 0.8599, 0.1754, 0.2042], ["O", 0.1359, 0.2417, 0.9268], ["Ga", 0.5088, 0.086, 0.6249], ["O", 0.4691, 0.3124, 0.1358], ["O", 0.9343, 0.0201, 0.3164], ["Ga", 0.4626, 0.2253, 0.8615], ["O", 0.5625, 0.1081, 0.4772], ["Ga", 0.066, 0.3887, 0.32], ["Ga", 0.5321, 0.6598, 0.4671], ["Ga", 0.7721, 0.7591, 0.5364], ["Ga", 0.2542, 0.2119, 0.4223], ["Ga", 0.1858, 0.3173, 0.7951], ["O", 0.5564, 0.3524, 0.8993], ["O", 0.4319, 0.1167, 0.9722], ["Ga", 0.2572, 0.9072, 0.4261], ["O", 0.2894, 0.6258, 0.9296], ["O", 0.7932, 0.0115, 0.7678], ["O", 0.544, 0.9249, 0.0932], ["O", 0.1204, 0.963, 0.7141], ["O", 0.668, 0.1323, 0.9258], ["O", 0.3622, 0.3255, 0.4652], ["O", 0.7555, 0.3527, 0.172], ["Ga", 0.4086, 0.8756, 0.6445], ["O", 0.1549, 0.2231, 0.67], ["O", 0.1022, 0.8746, 0.4797], ["O", 0.3734, 0.6089, 0.4564], ["O", 0.556, 0.58, 0.6036], ["Ga", 0.6942, 0.5832, 0.9702], ["Ga", 0.9064, 0.6687, 0.1238], ["Ga", 0.4175, 0.3418, 0.3024], ["O", 0.0338, 0.6271, 0.0296], ["La", 0.9992, 0.3997, 0.0048], ["O", 0.8888, 0.5816, 0.2492], ["O", 0.343, 0.3313, 0.8195], ["O", 0.5654, 0.5875, 0.0766], ["O", 0.228, 0.7567, 0.3397], ["Ga", 0.3108, 0.8135, 0.2053], ["O", 0.5749, 0.6031, 0.8651], ["Ga", 0.0392, 0.1251, 0.9545], ["La", 0.0803, 0.8524, 0.9919], ["O", 0.8045, 0.4873, 0.9086], ["O", 0.6262, 0.7886, 0.4722], ["O", 0.6348, 0.1266, 0.1827], ["O", 0.658, 0.341, 0.5847], ["Ga", 0.9705, 0.9621, 0.4632], ["Ga", 0.5807, 0.6735, 0.7261], ["O", 0.3213, 0.9608, 0.2767], ["La", 0.4493, 0.7769, 0.9589], ["Ga", 0.6156, 0.2863, 0.1848], ["Ga", 0.1054, 0.8061, 0.6533], ["O", 0.7177, 0.8499, 0.2286], ["O", 0.307, 0.5422, 0.689], ["O", 0.8008, 0.2411, 0.4016], ["Ga", 0.8654, 0.8857, 0.2631], ["La", 0.9312, 0.5766, 0.7082], ["O", 0.6089, 0.5816, 0.3519], ["La", 0.5501, 0.9321, 0.332], ["O", 0.5761, 0.3233, 0.3419], ["O", 0.5686, 0.9466, 0.6653], ["O", 0.8171, 0.9747, 0.0601], ["Ga", 0.2029, 0.592, 0.8001], ["Ga", 0.523, 0.6092, 0.2251], ["O", 0.8959, 0.2002, 0.9701], ["O", 0.1075, 0.2643, 0.4109], ["Ga", 0.2893, 0.5997, 0.3105], ["O", 0.4631, 0.7566, 0.2483], ["O", 0.003, 0.3234, 0.1896], ["O", 0.9412, 0.0638, 0.5796], ["Ga", 0.6518, 0.2393, 0.4623], ["Ga", 0.2117, 0.0738, 0.6471], ["La", 0.4104, 0.4497, 0.0022], ["Ga", 0.6804, 0.8988, 0.7647], ["Ga", 0.2689, 0.6422, 0.5725], ["Ga", 0.9483, 0.9742, 0.7156], ["O", 0.6397, 0.8536, 0.9105], ["O", 0.9614, 0.4409, 0.4319], ["O", 0.2873, 0.6584, 0.1524], ["La", 0.4539, 0.4005, 0.6271], ["Ga", 0.1878, 0.588, 0.056], ["O", 0.3112, 0.2208, 0.2735], ["O", 0.0993, 0.7161, 0.7996], ["Ga", 0.7036, 0.8586, 0.0648], ["O", 0.0987, 0.0428, 0.0751], ["O", 0.9766, 0.9987, 0.8785], ["O", 0.1987, 0.4336, 0.0496], ["O", 0.2357, 0.0678, 0.4867], ["Ga", 0.8122, 0.0593, 0.9255], ["La", 0.959, 0.2698, 0.5516], ["O", 0.8682, 0.837, 0.4259], ["O", 0.2762, 0.8736, 0.0538], ["O", 0.7805, 0.708, 0.0327], ["La", 0.7727, 0.4608, 0.3624], ["O", 0.5274, 0.2112, 0.7172], ["O", 0.1517, 0.5226, 0.3154], ["La", 0.0178, 0.6666, 0.395], ["La", 0.7242, 0.3113, 0.7997], ["O", 0.2666, 0.7917, 0.6274], ["O", 0.1066, 0.4603, 0.8083], ["O", 0.4026, 0.4966, 0.2514], ["O", 0.4572, 0.7722, 0.7574], ["O", 0.1058, 0.6389, 0.5769]]}, "structure_after_r2scan": {"lattice_angstrom": [[11.468, -0.16, -0.015], [-0.16, 11.634, -0.06], [-0.015, -0.06, 11.563]], "sites_fractional": [["O", 0.9772, 0.8079, 0.1752], ["O", 0.4111, 0.8873, 0.4866], ["O", 0.3601, 0.0328, 0.6845], ["La", 0.2983, 0.0894, 0.1269], ["O", 0.8451, 0.6208, 0.5267], ["Ga", 0.5763, 0.0694, 0.0347], ["O", 0.9356, 0.8228, 0.6513], ["O", 0.7184, 0.7592, 0.6994], ["O", 0.8887, 0.3745, 0.7042], ["La", 0.8539, 0.1729, 0.2026], ["O", 0.1304, 0.2488, 0.923], ["Ga", 0.5063, 0.0891, 0.6261], ["O", 0.4594, 0.3072, 0.1365], ["O", 0.9407, 0.0239, 0.3144], ["Ga", 0.4564, 0.2262, 0.8625], ["O", 0.5601, 0.1074, 0.4781], ["Ga", 0.0641, 0.3887, 0.3237], ["Ga", 0.5407, 0.6595, 0.4699], ["Ga", 0.7841, 0.7646, 0.5434], ["Ga", 0.2491, 0.212, 0.4254], ["Ga", 0.1826, 0.3193, 0.7915], ["O", 0.5537, 0.3507, 0.9077], ["O", 0.432, 0.1132, 0.969], ["Ga", 0.2614, 0.9063, 0.4259], ["O", 0.2876, 0.6263, 0.9284], ["O", 0.7956, 0.0146, 0.7645], ["O", 0.5433, 0.9238, 0.0923], ["O", 0.1192, 0.9596, 0.7131], ["O", 0.6711, 0.1311, 0.9226], ["O", 0.3617, 0.3254, 0.467], ["O", 0.7515, 0.3517, 0.1675], ["Ga", 0.409, 0.8774, 0.6486], ["O", 0.1547, 0.2212, 0.6674], ["O", 0.1062, 0.8726, 0.4795], ["O", 0.377, 0.6152, 0.456], ["O", 0.5566, 0.5805, 0.6061], ["Ga", 0.6921, 0.5829, 0.9698], ["Ga", 0.9068, 0.6712, 0.1212], ["Ga", 0.4135, 0.3414, 0.3034], ["O", 0.0341, 0.6302, 0.0278], ["La", 0.9966, 0.3972, 0.0073], ["O", 0.8918, 0.5809, 0.2439], ["O", 0.3412, 0.3331, 0.8202], ["O", 0.5639, 0.5858, 0.0778], ["O", 0.2288, 0.7547, 0.3381], ["Ga", 0.3151, 0.809, 0.2068], ["O", 0.5731, 0.6033, 0.8649], ["Ga", 0.0443, 0.1244, 0.9551], ["La", 0.0853, 0.8516, 0.9866], ["O", 0.8008, 0.4874, 0.908], ["O", 0.6344, 0.7904, 0.4763], ["O", 0.6296, 0.1274, 0.1785], ["O", 0.6517, 0.3434, 0.5825], ["Ga", 0.9792, 0.9638, 0.4591], ["Ga", 0.5797, 0.6765, 0.7283], ["O", 0.3301, 0.9565, 0.2792], ["La", 0.4519, 0.7725, 0.9621], ["Ga", 0.6091, 0.2847, 0.1801], ["Ga", 0.1042, 0.8031, 0.6507], ["O", 0.7195, 0.8535, 0.2289], ["O", 0.3051, 0.5436, 0.6868], ["O", 0.7951, 0.2391, 0.3998], ["Ga", 0.87, 0.8872, 0.2625], ["La", 0.9307, 0.5679, 0.7024], ["O", 0.6139, 0.5827, 0.3523], ["La", 0.5548, 0.9298, 0.3383], ["O", 0.5735, 0.3221, 0.3383], ["O", 0.5665, 0.9533, 0.6699], ["O", 0.8152, 0.9822, 0.0623], ["Ga", 0.2013, 0.5932, 0.7978], ["Ga", 0.5251, 0.6096, 0.2273], ["O", 0.9007, 0.1974, 0.9755], ["O", 0.1036, 0.2661, 0.4141], ["Ga", 0.2914, 0.5984, 0.3114], ["O", 0.468, 0.7553, 0.2505], ["O", 0.9969, 0.3242, 0.1933], ["O", 0.9464, 0.0612, 0.5778], ["Ga", 0.6451, 0.2418, 0.4605], ["Ga", 0.2089, 0.0732, 0.6457], ["La", 0.4059, 0.4485, 0.0074], ["Ga", 0.6791, 0.9021, 0.7645], ["Ga", 0.2713, 0.6437, 0.5716], ["Ga", 0.9489, 0.9728, 0.7142], ["O", 0.6435, 0.8578, 0.9114], ["O", 0.9582, 0.4409, 0.4351], ["O", 0.2934, 0.6532, 0.1528], ["La", 0.452, 0.402, 0.6294], ["Ga", 0.1868, 0.591, 0.0549], ["O", 0.3029, 0.221, 0.276], ["O", 0.0964, 0.7144, 0.7965], ["Ga", 0.7047, 0.8615, 0.0664], ["O", 0.1129, 0.0421, 0.0672], ["O", 0.9769, 0.997, 0.8793], ["O", 0.1942, 0.4374, 0.0517], ["O", 0.2317, 0.0672, 0.4851], ["Ga", 0.8151, 0.0592, 0.924], ["La", 0.9521, 0.2649, 0.5492], ["O", 0.8746, 0.8378, 0.4219], ["O", 0.2786, 0.8656, 0.0563], ["O", 0.7785, 0.7098, 0.0337], ["La", 0.7731, 0.4587, 0.3547], ["O", 0.5239, 0.2147, 0.7194], ["O", 0.1515, 0.5222, 0.3196], ["La", 0.0187, 0.6673, 0.3934], ["La", 0.7195, 0.3107, 0.8043], ["O", 0.2673, 0.7907, 0.6315], ["O", 0.1047, 0.46, 0.8047], ["O", 0.4036, 0.4949, 0.2541], ["O", 0.4582, 0.7743, 0.7601], ["O", 0.1061, 0.6391, 0.5742]]}, "run_times": ["r²SCAN and HSE06 on the channel's crystal in our DFT code (4 atoms): 11 s on 16 vCPUs (Intel Xeon).", "melt, quench and vibrations of the glass with PET-MAD, 6 runs (110 atoms): 2,266 to 2,457 s each on 4 vCPUs (AMD EPYC).", "r²SCAN relaxation of the glass in our DFT code, 6 runs (110 atoms): 172 to 294 s each on 16 vCPUs (AMD EPYC, Intel Xeon).", "levels of the glass in our DFT code, once with HSE06 and twice with dielectric-dependent PBE0, 6 runs (110 atoms): 344 to 837 s each on 16 vCPUs (AMD EPYC, Intel Xeon).", "melt and quench of the insulator on the channel with PET-MAD, 10 runs (292 atoms): 1,285 to 3,091 s each on 16 vCPUs (AMD EPYC).", "r²SCAN relaxation of the stack in our DFT code, 10 runs (382 atoms): 382 to 869 s each on 16 vCPUs (Intel Xeon)."]}